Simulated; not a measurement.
{"formula": "Ca2Pd2Sn", "space_group": "C2/c", "property": "band gap", "method": {"name": "HSE06, without phonons or spin–orbit coupling", "program": "dft", "known_error": "In our tests HSE06 closed several narrow gaps, of up to 0.3 eV, and an optical one of 0.75 eV. A zero can also be false where the real crystal has a lower symmetry."}, "caution": "The crystal's structure or ground state is in some doubt; see the notes after the results.", "values": {"band_gap_eV": 0.0, "band_gap_with_spin_orbit_eV": null}, "structure": {"cell": {"a": 10.001, "b": 5.687, "c": 8.258, "beta": 103.51}, "sites": [["Ca", "8f", 0.15, 0.1465, 0.1497], ["Pd", "8f", 0.131, 0.3654, 0.4973], ["Sn", "4e", 0, 0.6527, 0.25]], "relaxed_in": "r²SCAN", "starting_structure": "a calculated one, made by putting other elements into a structure from the Materials Project or the Crystallography Open Database and relaxing it with the learned potential PET-OMat"}, "ground_state": {"method": "r²SCAN", "program": "dft", "energy_above_hull_meV_per_atom": 0, "band_gap_eV": 0.0, "band_gap_with_spin_orbit_eV": 0.0, "magnetic_order": "none"}, "notes_on_the_results": {"notes": ["HSE06 with spin–orbit coupling wasn't run, since so plain a metal would have no gap with it either.", "The remaining notes are on the crystal's structure and ground state.", "Learned potentials relaxed some other structures of this formula and put them higher, and DFT didn't calculate them, so one may still be lower."]}, "run_times": {"this_property": ["HSE06 single point with band energies (10 atoms, 75 k-points, bands at 15 k-points): 29 s on 16 vCPUs (AMD EPYC)."]}}